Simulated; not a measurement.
{"material": "Pnnm NiSb₂(101) on P4/mmm TaRu(101)", "family": "joints between two conductors", "design": {"substrate": "TaRu", "film": "NiSb2", "fit": 1}, "method": "One abrupt interface between two stoichiometric slabs in vacuum, at 0 K, with the film strained to the substrate. Indices are on the axes of each space group's standard setting. Each crystal was relaxed beforehand in r²SCAN+rVV10 in VASP. The learned potential PET-MAD ranked its faces and endings, and with D3 chose the arrangement, and but for magnetic metals and some other magnets set the film's thinning and inner displacements and each slab's far face, which DFT holds as they are. r²SCAN+rVV10 in our DFT code (PAW, 480 eV, dipole correction) relaxed up to 6 Å on each side of the interface, and the same atoms of each slab alone, for up to three pairs of endings. The values are those of the pair with the highest work of separation less the cost of its two cuts, which is the potential's less what the bare slabs gain in DFT.", "check_against_measurements": {"summary": "The works were compared with published values for 30 pairs. The 6 pairs of solid elements, whose values rest on estimated surface energies, were 0.27 J/m² off (root mean square), but the 24 of a metal on a carbide, nitride or boride, mostly measured as liquid drops and then raised by 28% (the median by which the solid metals' calculated surface energies exceed their liquids' measured surface tensions), were 1.3 J/m² too high on average, and their differences hardly beat predicting none (1.15 against 1.26 J/m²). The work functions of 41 faces, nearly all of elements, were 0.31 eV off, and 0.11 eV too low on average. Works between other compounds, and the distance, are unchecked. About a fifth of the library was added after this comparison: most of its magnets, ordered alloys and semimetals, every crystal of over 24 atoms, and those with Pr, Nd or a noble gas.", "properties": {"work of separation": {"bar": "missed, with an error in a change of 1.18 J/m², against a bar of 0.45 and 1.44 for predicting no change", "least_change_taken_as_resolved": "1.45 J/m²"}, "contact potential": {"bar": "missed, with an error in a change of 0.41 eV, against a bar of 0.30 and 0.82 for predicting no change", "least_change_taken_as_resolved": "0.45 eV"}}}, "warnings": ["Nothing tests how far the two crystals would react in time, or whether this interface could be grown. Other faces, endings or oxygen contents can give very different values."], "substrate": {"formula": "TaRu", "space_group": "P4/mmm", "lattice_lengths_A": [3.042, 3.042, 3.378], "face": "(101)", "cells_in_the_ending": 1, "outer_planes_before_relaxing": "TaRu, TaRu at 2.3 Å", "on_the_relaxed_bare_face": "each element's outermost atom lies at a depth of 0.0 Å for Ta and 0.2 Å for Ru", "bare_work_function_eV": 4.69}, "film": {"formula": "NiSb2", "space_group": "Pnnm", "lattice_lengths_A": [5.172, 6.294, 3.848], "face": "(101)", "cells_in_the_ending": 1, "outer_planes_before_relaxing": "Sb₂, Ni₂ at 0.7 Å, Sb₂ at 1.4 Å", "on_the_relaxed_bare_face": "each element's outermost atom lies at a depth of 0.0 Å for Sb and 0.8 Å for Ni", "note": "The lattice lengths are the unstrained crystal's, and the bare levels the strained film's.", "bare_work_function_eV": 4.67}, "fit": "2 cells of NiSb₂(101) on 6 of TaRu(101), with [11-1] along [10-1], in 83.0 Å² and 120 atoms; the film is strained by +2.3% and −0.1% in the plane and −0.7% along its normal", "values": {"work_of_separation_J_per_m2": 2.77, "shortest_distance_across_A": 2.57, "contact_potential_eV": -0.01}, "standard_errors": {}, "definitions": {"work_of_separation_J_per_m2": "The energy to part the interface into two relaxed slabs, with the film still strained.", "shortest_distance_across_A": "The shortest distance between an atom of the substrate and one of the film.", "contact_potential_eV": "The film's work function less the substrate's, on the bare faces that join."}, "search": ["the learned potential PET-MAD, with D3's dispersion, relaxed 32 placings, and has a work of separation of 3.22 J/m² for this one", "TaRu ends, before relaxing and in one cell of its face, in TaRu, TaRu at 2.3 Å", "NiSb₂ ends, before relaxing and in one cell of its face, in Sb₂, Ni₂ at 0.7 Å, Sb₂ at 1.4 Å"], "other_endings": [], "bonding": "shortest distance across 2.57 Å (Sb–Ru, the film's atom first); contacts within 1.17 times their covalent radii and 0.7 Å of both atoms' shortest: Sb–Ru 8.4 per nm² at 2.57–2.94 Å, Ni–Ta 8.4 per nm² at 2.63–3.37 Å, Sb–Ta 14.5 per nm² at 2.76–3.28 Å, Ni–Ru 4.8 per nm² at 2.93–2.95 Å", "structure": {"cell_A": [[0.0, 9.092, 0.0], [-9.126, 0.0, 0.0], [0.0, 0.0, 38.4]], "symbols": "Ta Ru Ta Ru Ta Ru Ta Ru Ta Ru Ta Ru Ta Ru Ta Ru Ta Ru Ta Ru Ta Ru Ta Ru Ta Ru Ta Ru Ta Ru Ta Ru Ta Ru Ta Ru Ta Ru Ta Ru Ta Ru Ta Ru Ta Ru Ta Ru Ta Ru Ta Ru Ta Ru Ta Ru Ta Ru Ta Ru Ta Ru Ta Ru Ta Ru Ta Ru Ta Ru Ta Ru Sb Sb Ni Ni Sb Sb Sb Sb Ni Ni Sb Sb Sb Sb Ni Ni Sb Sb Sb Sb Ni Ni Sb Sb Sb Sb Ni Ni Sb Sb Sb Sb Ni Ni Sb Sb Sb Sb Ni Ni Sb Sb Sb Sb Ni Ni Sb Sb", "substrate_atoms": 72, "positions_from_the_learned_potential_A": [[-6.08, 3.04, 7.56], [-4.56, 0.77, 7.77], [-6.08, 0.76, 9.81], [-4.56, 3.04, 9.82], [-6.08, 2.99, 12.09], [-4.56, 0.71, 12.09], [-6.08, 0.63, 14.44], [-4.58, 2.93, 14.24], [-6.08, 2.44, 16.64], [-4.58, 0.09, 16.78], [-6.14, 0.09, 19.06], [-4.55, 2.38, 18.73], [-6.08, 7.58, 7.56], [-4.56, 5.32, 7.77], [-6.08, 5.31, 9.81], [-4.56, 7.59, 9.82], [-6.08, 7.53, 12.09], [-4.56, 5.26, 12.09], [-6.07, 5.19, 14.44], [-4.58, 7.51, 14.22], [-6.09, 6.96, 16.66], [-4.57, 4.62, 16.77], [-6.08, 4.69, 19.21], [-4.52, 6.85, 18.7], [-3.04, 3.04, 7.56], [-1.52, 0.77, 7.77], [-3.04, 0.76, 9.81], [-1.52, 3.04, 9.82], [-3.04, 2.99, 12.09], [-1.52, 0.71, 12.09], [-3.04, 0.6, 14.41], [-1.52, 2.9, 14.21], [-3.06, 2.44, 16.58], [-1.53, 0.13, 16.66], [-2.99, 0.15, 19.02], [-1.49, 2.38, 18.59], [-3.04, 7.58, 7.56], [-1.52, 5.32, 7.77], [-3.04, 5.31, 9.81], [-1.52, 7.59, 9.82], [-3.04, 7.53, 12.09], [-1.52, 5.26, 12.09], [-3.06, 5.12, 14.4], [-1.53, 7.45, 14.22], [-3.1, 7.01, 16.5], [-1.55, 4.67, 16.61], [-3.05, 4.63, 19.01], [-1.54, 6.96, 18.48], [-9.12, 3.04, 7.56], [-7.6, 0.77, 7.77], [-9.13, 0.76, 9.81], [-7.61, 3.04, 9.82], [0.0, 2.99, 12.09], [-7.6, 0.71, 12.09], [-9.12, 0.6, 14.4], [-7.59, 2.94, 14.22], [-9.12, 2.45, 16.54], [-7.61, 0.11, 16.77], [-0.06, 0.1, 19.08], [-7.63, 2.38, 18.7], [-9.12, 7.58, 7.56], [-7.6, 5.32, 7.77], [-9.13, 5.31, 9.81], [-7.61, 7.59, 9.82], [0.0, 7.53, 12.09], [-7.6, 5.26, 12.09], [-9.11, 5.13, 14.41], [-7.59, 7.5, 14.22], [-9.08, 7.06, 16.49], [-7.57, 4.65, 16.72], [-0.0, 4.8, 18.77], [-7.63, 6.94, 18.75], [-8.02, 8.52, 30.84], [-2.1, 0.79, 30.84], [-4.31, 1.7, 29.98], [-8.94, 1.63, 29.98], [-0.75, 3.91, 29.83], [-6.6, 2.63, 29.83], [-8.85, 0.29, 27.94], [-2.97, 1.61, 27.94], [-0.74, 7.12, 27.51], [-0.7, 2.61, 27.51], [-6.23, 0.31, 26.77], [-7.55, 3.53, 26.77], [-1.24, 1.83, 25.05], [-9.09, 7.65, 25.01], [-2.23, 8.66, 24.35], [-6.82, 8.64, 24.4], [-7.78, 1.79, 23.79], [-4.54, 0.52, 23.79], [-7.52, 7.9, 21.57], [-1.57, 0.23, 21.81], [-3.91, 1.18, 21.3], [-8.31, 1.14, 21.32], [-0.36, 3.24, 20.98], [-6.1, 2.25, 20.98], [-3.46, 3.98, 30.84], [-6.66, 5.34, 30.84], [-8.87, 6.25, 29.98], [-4.38, 6.18, 29.98], [-5.31, 8.46, 29.83], [-2.04, 7.17, 29.83], [-4.29, 4.84, 27.94], [-7.53, 6.15, 27.94], [-5.3, 2.57, 27.51], [-5.26, 7.16, 27.51], [-1.67, 4.86, 26.77], [-2.99, 8.08, 26.77], [-5.82, 6.41, 25.06], [-4.53, 3.09, 25.08], [-6.8, 4.09, 24.43], [-2.26, 4.09, 24.42], [-3.22, 6.36, 23.8], [-9.08, 5.06, 23.73], [-3.0, 3.39, 22.05], [-6.11, 4.84, 22.13], [-8.32, 5.55, 21.17], [-3.91, 5.59, 21.26], [-4.68, 7.91, 21.14], [-1.52, 6.48, 21.0]], "relaxed_positions_A": [[-6.08, 3.04, 7.56], [-4.56, 0.77, 7.77], [-6.08, 0.76, 9.81], [-4.56, 3.04, 9.82], [-6.08, 2.99, 12.09], [-4.56, 0.71, 12.09], [-6.09, 0.64, 14.46], [-4.57, 2.96, 14.2], [-6.1, 2.48, 16.61], [-4.58, 0.14, 16.79], [-6.13, 0.12, 18.98], [-4.55, 2.45, 18.76], [-6.08, 7.58, 7.56], [-4.56, 5.32, 7.77], [-6.08, 5.31, 9.81], [-4.56, 7.59, 9.82], [-6.08, 7.53, 12.09], [-4.56, 5.26, 12.09], [-6.08, 5.19, 14.47], [-4.58, 7.52, 14.2], [-6.1, 7.01, 16.61], [-4.59, 4.68, 16.8], [-6.11, 4.75, 19.16], [-4.54, 6.9, 18.76], [-3.04, 3.04, 7.56], [-1.52, 0.77, 7.77], [-3.04, 0.76, 9.81], [-1.52, 3.04, 9.82], [-3.04, 2.99, 12.09], [-1.52, 0.71, 12.09], [-3.05, 0.62, 14.42], [-1.53, 2.96, 14.19], [-3.08, 2.48, 16.53], [-1.54, 0.17, 16.69], [-3.01, 0.22, 18.99], [-1.52, 2.45, 18.65], [-3.04, 7.58, 7.56], [-1.52, 5.32, 7.77], [-3.04, 5.31, 9.81], [-1.52, 7.59, 9.82], [-3.04, 7.53, 12.09], [-1.52, 5.26, 12.09], [-3.06, 5.17, 14.41], [-1.52, 7.51, 14.2], [-3.1, 7.04, 16.5], [-1.56, 4.71, 16.66], [-3.08, 4.69, 18.97], [-1.56, 7.05, 18.56], [-9.12, 3.04, 7.56], [-7.6, 0.77, 7.77], [-9.13, 0.76, 9.81], [-7.61, 3.04, 9.82], [0.0, 2.99, 12.09], [-7.6, 0.71, 12.09], [-9.13, 0.63, 14.42], [-7.6, 2.96, 14.21], [-9.14, 2.48, 16.54], [-7.63, 0.15, 16.78], [-0.07, 0.18, 19.0], [-7.66, 2.39, 18.78], [-9.12, 7.58, 7.56], [-7.6, 5.32, 7.77], [-9.13, 5.31, 9.81], [-7.61, 7.59, 9.82], [0.0, 7.53, 12.09], [-7.6, 5.26, 12.09], [-9.12, 5.16, 14.42], [-7.6, 7.52, 14.2], [-9.11, 7.07, 16.5], [-7.59, 4.68, 16.77], [-0.03, 4.86, 18.79], [-7.64, 6.96, 18.78], [-7.93, 8.51, 30.95], [-2.0, 0.78, 30.94], [-4.21, 1.69, 30.08], [-8.85, 1.62, 30.08], [-0.66, 3.9, 29.94], [-6.5, 2.62, 29.94], [-8.76, 0.28, 28.04], [-2.88, 1.6, 28.04], [-0.64, 7.11, 27.62], [-0.6, 2.6, 27.62], [-6.13, 0.3, 26.88], [-7.46, 3.52, 26.88], [-1.14, 1.8, 25.12], [-9.0, 7.62, 25.09], [-2.16, 8.63, 24.47], [-6.71, 8.63, 24.57], [-7.68, 1.73, 23.84], [-4.45, 0.48, 23.85], [-7.53, 7.88, 21.41], [-1.55, 0.21, 21.93], [-3.87, 1.18, 21.33], [-8.28, 1.13, 21.37], [-0.31, 3.2, 20.97], [-6.06, 2.27, 20.97], [-3.36, 3.97, 30.95], [-6.56, 5.33, 30.94], [-8.78, 6.24, 30.08], [-4.28, 6.17, 30.08], [-5.22, 8.45, 29.94], [-1.94, 7.16, 29.94], [-4.19, 4.83, 28.04], [-7.44, 6.14, 28.04], [-5.21, 2.56, 27.62], [-5.17, 7.15, 27.62], [-1.57, 4.85, 26.88], [-2.9, 8.07, 26.88], [-5.72, 6.36, 25.14], [-4.43, 3.07, 25.16], [-6.72, 4.05, 24.53], [-2.16, 4.06, 24.51], [-3.12, 6.32, 23.85], [-8.99, 5.03, 23.79], [-2.95, 3.38, 22.11], [-6.1, 4.85, 22.18], [-8.34, 5.53, 21.25], [-3.88, 5.62, 21.31], [-4.7, 7.94, 21.2], [-1.52, 6.51, 21.08]], "largest_force_eV_per_A": 0.041}, "run_times": ["structure search with the learned potential PET-MAD and D3 (120 atoms): 224 s on 16 vCPUs (AMD EPYC).", "r²SCAN+rVV10 relaxation of a slab in our DFT code, 3 runs (48 to 120 atoms): 41 to 316 s each on 16 vCPUs (AMD EPYC).", "r²SCAN+rVV10 single point of a slab in our DFT code, 3 runs (48 to 120 atoms): 59 to 813 s each on 16 vCPUs (AMD EPYC, Intel Xeon)."]}